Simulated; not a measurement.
{"property": "how strain changes a point defect's energies", "host": "fcc Ag", "formula": "Ag", "defect": "Cu on a site of Ag", "symbol": "Cu_Ag", "method": "Plane-wave PAW DFT, in a supercell of 108 sites with 6×6×6 k-points, Methfessel–Paxton smearing of 0.2 eV and the defect's own symmetry, at 0 K and without vibrations, dispersion or spin–orbit coupling. It started on that site and was rattled and relaxed, and no other site was searched. PBEsol relaxed the atoms to 0.005 eV/Å without strain, and to 0.01 at each strain of the series. r²SCAN and RPBE each moved the atoms again, without strain. Each method has its own lattice and elastic constants, and its cutoff's middle is 390 eV in PBEsol, 450 eV in r²SCAN and 390 eV in RPBE. Each relaxed cell was searched for lower electronic states of that symmetry. A strained one starts from the unstrained structure and magnetic order, so another form may come lower under strain. Dipoles come from the stress less the perfect supercell's, averaged over the defect's own symmetry.", "known_error": "On about 4×4×4 k-points the main method (PBEsol, or RPBE in Fe, Co and Ni) missed 63 measured volumes of solutes and vacancies in elemental metals by just over 25% of their mean size on average, with every clear sign right, which narrowly fails a mark that was set beforehand. It was worst in iron and for both vacancies that were checked, whose contractions came out about twice the measured ones. No compound was checked. The series' departures from straight lines depend on the k-mesh, and are unsure.", "definitions": "Strain and stress are positive in tension. The conventional cell's a lies along x and its b in the plane of x and y, and tensors are listed as xx, yy, zz, yz, xz and xy. The elastic dipole is minus the formation energy's slope in the strain, with the atoms' chemical potentials fixed. The relaxation volume is that energy's slope in the pressure, where 1 Å³ is 6.24 meV/GPa. It's the crystal's change of volume at a fixed number of sites. An atom's listed neighbours are only its nearest, and may leave out bonds that are over about a tenth longer. Under biaxial strain the crystal is a film on the named plane with a free face, and under uniaxial stress a bar along the named direction with free sides, both by linear elasticity.", "notes": ["In this host even 6×6×6 k-points leave a solute's relaxation volume somewhat uncertain. "], "host_crystal": {"space_group": "Fm-3m", "a_b_c_Å": {"PBEsol": [4.054, 4.054, 4.054], "r²SCAN": [4.105, 4.105, 4.105], "RPBE": [4.211, 4.211, 4.211]}, "volume_per_atom_Å3": {"PBEsol": 16.65, "r²SCAN": 17.29, "RPBE": 18.67}, "bulk_modulus_GPa": {"PBEsol": 119, "r²SCAN": 103, "RPBE": 74}, "elastic_constants_in_PBEsol_GPa": {"C11": 144, "C12": 106, "C44": 53}}, "structure_in_PBEsol": {"point_group_within_0.04_Å": "m-3m", "in_words": "One Cu has 12 Ag at 2.82 Å, and lies on a site of Ag, which in the perfect crystal has 12 neighbours at a mean 2.87 Å.", "nearest_atoms_Å": ["Cu 0.00 0.00 0.00", "Ag 0.00 -2.00 2.00", "Ag -2.00 2.00 0.00", "Ag -2.00 0.00 2.00", "Ag 0.00 2.00 2.00", "Ag 2.00 -2.00 0.00", "Ag -2.00 0.00 -2.00", "Ag 0.00 2.00 -2.00", "Ag 2.00 2.00 0.00", "Ag 2.00 0.00 -2.00", "Ag -2.00 -2.00 0.00", "Ag 2.00 0.00 2.00", "Ag 0.00 -2.00 -2.00"]}, "Bader_charges_and_volumes_in_PBEsol": "Cu +0.14 e and 13.3 Å³", "elastic_dipole_eV": {"PBEsol": [-3.5, -3.5, -3.5, 0.0, 0.0, 0.0], "r²SCAN": [-3.4, -3.4, -3.4, 0.0, 0.0, 0.0], "RPBE": [-2.7, -2.7, -2.7, 0.0, 0.0, 0.0]}, "relaxation_volume_Å3": {"PBEsol": -4.8, "r²SCAN": -5.3, "RPBE": -5.9}, "slopes_of_the_formation_energy": {"meV_per_%_of_biaxial_strain": {"(1 1 1)": {"PBEsol": 40, "r²SCAN": 38, "RPBE": 31}}, "meV_per_%_of_strain_under_uniaxial_stress": {"[1 0 0]": {"PBEsol": 5, "r²SCAN": 5, "RPBE": 4}}}, "agreement_of_the_methods": "Each of the defect's volumes and slopes has 3 methods. Of the 2 that aren't close to zero, they agree on every sign, and their range is a median 20% of the largest size.", "series_in_PBEsol": {"hydrostatic_pressure": {"volume_change_%": [-1.5, 0.0, 1.5], "pressure_GPa": [1.87, 0.0, -1.7], "defect": {"change_in_formation_energy_meV": [-55, 0, 52], "mean_distance_from_Cu_to_its_12_nearest_Ag_Å": [2.809, 2.823, 2.837]}}, "biaxial_strain_on_(1 1 1)": {"strain_%": [-2.0, -1.0, 0.0, 1.0, 2.0], "stress_GPa": [-4.72, -2.18, 0.0, 1.84, 3.35], "volume_change_per_unit_strain": 1.12, "defect": {"change_in_formation_energy_meV": [-93, -43, 0, 37, 68], "mean_distance_from_Cu_to_its_12_nearest_Ag_Å": [2.804, 2.814, 2.823, 2.834, 2.845]}}, "uniaxial_stress_along_[1 0 0]": {"strain_%": [-1.0, 0.0, 1.0], "stress_GPa": [-0.51, 0.0, 0.56], "volume_change_per_unit_strain": 0.15, "defect": {"change_in_formation_energy_meV": [-6, 0, 5], "mean_distance_from_Cu_to_its_12_nearest_Ag_Å": [2.822, 2.823, 2.825]}}}, "run_times": ["PBEsol relaxation, in the DFT code (108 atoms): 61 s on 16 vCPUs (AMD EPYC).", "PBEsol relaxation and search for lower states of the perfect supercell, in the DFT code (108 atoms): 148 s on 16 vCPUs (AMD EPYC).", "PBEsol relaxation and search for lower states, in the DFT code (108 atoms): 664 s on 16 vCPUs (Intel Xeon Platinum 8488C).", "PBEsol relaxations and searches for lower states under strain of the perfect supercell, in the DFT code, 2 runs (108 atoms): 435 to 941 s each on 16 vCPUs (AMD EPYC).", "PBEsol relaxations and searches for lower states under strain, in the DFT code, 2 runs (108 atoms): 1,240 to 1,895 s each on 16 vCPUs (AMD EPYC 9755, Intel Xeon).", "PBEsol relaxations and searches for lower states under strain of the perfect supercell, in the DFT code, in which at least one calculation stopped for want of memory (108 atoms): 2,046 s on 16 vCPUs (AMD EPYC).", "PBEsol relaxations and searches for lower states under strain of the perfect supercell, in the DFT code (108 atoms): 1,536 s on 32 vCPUs (Intel Xeon).", "PBEsol relaxations and searches for lower states under strain, in the DFT code, in which at least one calculation stopped for want of memory (108 atoms): 689 s on 16 vCPUs (Intel Xeon).", "PBEsol relaxations and searches for lower states under strain, in the DFT code (108 atoms): 1,470 s on 32 vCPUs (Intel Xeon).", "r²SCAN relaxation and search for lower states of the perfect supercell, in the DFT code (108 atoms): 431 s on 16 vCPUs (AMD EPYC).", "r²SCAN relaxation and search for lower states, in the DFT code (108 atoms): 676 s on 16 vCPUs (Intel Xeon).", "RPBE relaxation and search for lower states of the perfect supercell, in the DFT code (108 atoms): 187 s on 16 vCPUs (AMD EPYC).", "RPBE relaxation and search for lower states, in the DFT code (108 atoms): 147 s on 16 vCPUs (AMD EPYC)."]}